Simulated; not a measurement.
{"formula": "MnF3·3H2O", "space_group": "P2_1/c", "property": "relaxed structure and formation energy", "method": {"name": "r²SCAN+U+rVV10 (U = 1.7 eV on Mn)", "program": "dft", "known_error": "On molecular and organic crystals with hydrogen in our tests, none with a Hubbard U, it put 14 formation energies 0.1 eV per atom below their measured enthalpies, and made volumes 5% too small, on average. Its competing phases and elements may have used any of our builds. Put on one zero, their energies agreed within 0.13 meV per atom in nine of ten, but about one magnetic run in fifty ended in another state."}, "notes": ["The hull is built from a list of measured and predicted phases of these elements, in the same method. Most of those were relaxed by a learned potential and then loosely by DFT, which in a few left the potential's cell as it was.", "The energies of the metals with a U, and of O₂, F₂ and Cl₂, each have a shift that is fitted to measured formation enthalpies.", "In our tests on fluorides of Cr and Co, the method favoured the metal's higher valence by about 0.2 eV per metal atom, which bears on the energy above the hull.", "The formation energy leaves out zero-point energy, which matters with so much hydrogen.", "A label such as Mn1 counts that element's sites, in the structure's order.", "The formation energy is relative to Mn's fitted energy, O₂'s fitted energy, H₂ molecules and F₂'s fitted energy.", "In our tests on oxides, the gap in r²SCAN with a U missed measured ones by 0.5 eV on average, and was about as often too wide as too narrow.", "r²SCAN+U+rVV10 can choose the wrong magnetic order, or give one to a crystal that really has none."], "caution": "Some of these results are doubtful; see the notes after them.", "values": {"formation_energy_eV_per_atom": -1.621, "energy_above_hull_meV_per_atom": 0, "band_gap_eV": 1.65, "gap_is_direct": true, "least_direct_gap_eV": 1.65, "density_g_per_cm3": 2.23, "volume_Å3_per_atom": 9.49, "magnetic_order": "ferromagnetic", "kind_of_order_is_decided_in_this_method": false, "net_moment_μB_per_formula_unit": 4.0, "dimensions_of_bonding": 0, "is_polar": false, "nearest_neighbours_Å": {"O–H": 0.97, "H–F": 1.65, "Mn–F": 1.82}, "neighbours": {"Mn1": "2 F at 1.82 Å (180° apart) and 4 O (2 at 2.01 and 2 at 2.13 Å) [MnF₂O₄ octahedron]", "Mn2": "4 F (2 at 1.85 and 2 at 1.89 Å) and 2 O at 2.15 Å [MnF₄O₂ octahedron]", "O1, O2 and O3": "2 H at 0.97 to 0.99 Å (108 to 109° apart) and 1 Mn at 2.01 to 2.15 Å", "H1, H2, H3, H4, H5 and H6": "1 O at 0.97 to 0.99 Å, facing 1 F at 1.65 to 1.72 Å (O–H···F 166 to 177°)", "F1 and F2": "2 H at 1.65 to 1.72 Å (bonded to other atoms) and 1 Mn at 1.82 to 1.89 Å", "F3": "1 H at 1.65 Å (bonded to another atom) and 1 Mn at 1.85 Å"}, "lowest_mixture_of_other_formulas": [{"formula": "MnF3·2H2O", "space_group": "P2_1/c", "share_of_atoms": 0.769, "formation_energy_eV_per_atom": -1.781, "structure_is_by_analogy": true}, {"formula": "H2O", "space_group": "R-3", "share_of_atoms": 0.231, "formation_energy_eV_per_atom": -1.085, "structure_is_from": "the Materials Project"}], "energy_above_that_mixture_meV_per_atom": -1}, "measured": ["Measured at 293 K: a = 6.473 Å, b = 9.473 Å, c = 8.481 Å and β = 100.51° (Molinier and Massa, Journal of Fluorine Chemistry 57, 139, 1992; COD 1546403). The relaxed volume is 3.5% smaller. In the measured cell, the relaxed fractional coordinates put every atom but H within 0.18 Å of its measured place, and every H within 0.33 Å. A measured place of H is often rough, above all where it was found with X-rays, which hardly see H and put it too near the atom that it is bonded to.", "Measured on MnF3(H2O)3 (NiSnCl6(H2O)6 (I6_1) type, R-3): density 2.114 g/cm³ (powder, X-ray density).", "Measured: volume 9.82 Å³/atom (293 K, diffraction).", "Measured: volume 9.83 Å³/atom (293 K, diffraction)."], "structure": {"cell": {"a": 6.329, "b": 9.332, "c": 8.475, "beta": 99.73}, "sites": [["Mn", "2a", 0, 0, 0], ["Mn", "2d", 0.5, 0, 0.5], ["O", "4e", 0.0629, 0.0623, 0.7709], ["O", "4e", 0.2721, 0.6151, 0.5345], ["O", "4e", 0.3386, 0.1875, 0.3937], ["H", "4e", 0.0455, 0.5753, 0.8254], ["H", "4e", 0.2019, 0.046, 0.7384], ["H", "4e", 0.2631, 0.7195, 0.5162], ["H", "4e", 0.2596, 0.1844, 0.2848], ["H", "4e", 0.2565, 0.246, 0.4569], ["H", "4e", 0.378, 0.5976, 0.6319], ["F", "4e", 0.1478, 0.1555, 0.0884], ["F", "4e", 0.2429, 0.6061, 0.9758], ["F", "4e", 0.4582, 0.056, 0.702]], "relaxed_in": "r²SCAN+U+rVV10 (U = 1.7 eV on Mn)", "before_relaxation": {"source": "a measured one from the Crystallography Open Database", "space_group": "P2_1/c", "cell": {"a": 6.473, "b": 9.473, "c": 8.481, "beta": 100.51}, "sites": [["Mn", "2a", 0, 0, 0], ["Mn", "2d", 0.5, 0, 0.5], ["O", "4e", 0.0673, 0.0471, 0.7723], ["O", "4e", 0.2566, 0.6208, 0.5477], ["O", "4e", 0.3371, 0.1845, 0.3964], ["H", "4e", 0.0079, 0.5548, 0.8066], ["H", "4e", 0.1705, 0.0323, 0.7459], ["H", "4e", 0.2524, 0.7004, 0.5422], ["H", "4e", 0.2752, 0.1833, 0.3117], ["H", "4e", 0.276, 0.2366, 0.4374], ["H", "4e", 0.3455, 0.6084, 0.6174], ["F", "4e", 0.1536, 0.1483, 0.0837], ["F", "4e", 0.253, 0.6042, 0.9661], ["F", "4e", 0.4547, 0.0497, 0.7003]]}}, "notes_on_the_results": {"notes": ["DFT reaches this structure both by itself and after a learned potential has taken the relaxation's first steps. No distortion of lower symmetry was looked for, except any that an order of spins or orbitals brings, so the crystal may be unstable against one.", "The strongest bonds, judged by their lengths, form separate MnO₄H₈F₂ and MnO₂H₄F₄ groups, and the shortest contact between those is H–F at 1.65 Å. Between atoms other than H it is O–F at 2.63 Å.", "Another structure of this formula, one from the Materials Project in space group P2_1/c too, lies 1 meV per atom above the crystal, which counts as a tie, and its volume is about 2% smaller.", "The magnetic order is undecided, since the lowest states are too close to rank with confidence.", "Occupations of the d shells' natural orbitals, out of 1 for each spin, with U = 1.7 eV on Mn: Mn1, majority 1.00, 0.99 × 3, 0.36 and minority 0.22, 0.14, 0.07 × 2, 0.04; Mn2, majority 1.00 × 2, 0.99 × 2, 0.35 and minority 0.21, 0.14, 0.08, 0.06, 0.05.", "The electrons with a U may settle in several states, and this is the lowest that a search found in this cell.", "The band gap is direct, at the zone-boundary point k = (0.5, 0, 0). Both edges of the gap belong to the majority spin. The conduction bands are as low at the zone-boundary point k = (0.5, 0.5, 0), to within 0.01 eV. Here k is in the reciprocal axes of the conventional cell."]}, "run_times": {"relaxation_and_ground_state": ["The learned potential PET-OMat, first guess at the structure, which DFT may not use (52 atoms): 12 s on 4 vCPUs (Intel Xeon).", "r²SCAN+U+rVV10 single point, 27 runs (spin-polarised): from 6 s (52 atoms, 12 k-points, light settings) to 43 s (104 atoms, 12 k-points, light settings) on 16 vCPUs, summing to 7.8 min.", "r²SCAN+U+rVV10 search for the lowest filling of the orbitals, 3 runs (52 atoms, 6 k-points, spin-polarised, light settings): 25 to 64 s each on 16 vCPUs, summing to 2.2 min.", "r²SCAN+U+rVV10 relaxation, 7 runs (spin-polarised): from 23 s (52 atoms, 12 k-points, 8 steps) to 89 s (104 atoms, 40 k-points, 2 steps) on 16 vCPUs, summing to 5.2 min.", "r²SCAN+U+rVV10 single point with band energies, 2 runs (52 atoms, 80 k-points, spin-polarised): 29 s (bands at 39 k-points) and 61 s (bands at 72 k-points) on 16 vCPUs.", "Together these used 4.5 vCPU-hours."]}}